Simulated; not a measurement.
{"formula": "ZnBeI4", "space_group": "I222", "property": "relaxed structure and formation energy", "method": {"name": "r²SCAN+rVV10", "program": "our DFT code", "known_error": "On crystals of molecules or chains in our tests, it missed measured formation enthalpies by 0.07 eV per atom and volumes by 3% on average. Its competing phases and elements may have used any of our builds. Put on one zero, their energies agreed within 0.13 meV per atom in nine of ten, but about one magnetic run in fifty ended in another state."}, "notes": ["A learned potential took the relaxation's first steps, and DFT finished it. No distortion of lower symmetry was looked for, except any that an order of spins or orbitals brings, so the crystal may be unstable against one.", "The values with spin–orbit coupling rest on a further run, with no atom moved. All the others leave it out. In our tests on six compounds, our DFT code and VASP differed by 0.01 eV per atom on average in the coupling's effect on the formation energy.", "The hull is built from a list of measured and predicted phases of these elements, in the same method. Most of those were relaxed by a learned potential and then loosely by DFT, which in a few left the potential's cell as it was.", "Through its 4 I, Zn shares edges with 2 Be. Through its 4 I, Be shares edges with 2 Zn.", "The formation energy is relative to hcp Zn, hcp Be and solid I₂.", "Our list of phases has no other structure of this formula, so none was compared.", "The gap of a halide in r²SCAN+rVV10 is typically 25 to 35% too narrow, by our tests.", "With spin–orbit coupling a gap in r²SCAN+rVV10 is usually too narrow, so it needn't be nearer the real one than the gap without."], "structure": {"cell": {"a": 6.323, "b": 6.067, "c": 11.266}, "sites": [["Zn", "2a", 0, 0, 0], ["Be", "2b", 0.5, 0, 0], ["I", "8k", 0.2285, 0.27, 0.3771]], "relaxed_in": "r²SCAN+rVV10", "before_relaxation": {"source": "a calculated one from the Open Quantum Materials Database", "space_group": "I222", "cell": {"a": 6.425, "b": 6.671, "c": 12.482}, "sites": [["Zn", "2a", 0, 0, 0], ["Be", "2b", 0.5, 0, 0], ["I", "8k", 0.2266, 0.2909, 0.3886]]}}, "values": {"formation_energy_eV_per_atom": -0.635, "energy_above_hull_meV_per_atom": 26, "cohesive_energy_eV_per_atom": 2.53, "band_gap_eV": 3.42, "gap_is_direct": false, "least_direct_gap_eV": 3.86, "density_g_per_cm3": 4.47, "volume_Å3_per_atom": 36.01, "magnetic_order": "none", "formation_energy_with_spin_orbit_eV_per_atom": -0.617, "band_gap_with_spin_orbit_eV": 3.07, "least_direct_gap_with_spin_orbit_eV": 3.51, "dimensions_of_bonding": 1, "is_polar": false, "nearest_neighbours_Å": {"Be–I": 2.44, "Zn–I": 2.61}, "neighbours": {"Zn": "4 I at 2.61 Å [ZnI₄ tetrahedron, angles 98 to 116°]", "Be": "4 I at 2.44 Å [BeI₄ tetrahedron]", "I": "1 Be at 2.44 Å and 1 Zn at 2.61 Å"}, "shortest_distances_of_other_pairs_Å": {"Zn–Be": 3.16}, "lowest_mixture_of_other_formulas": [{"formula": "BeI2", "space_group": "I4_1/acd", "share_of_atoms": 0.5, "formation_energy_eV_per_atom": -0.65, "structure_is_from": "the Materials Project"}, {"formula": "ZnI2", "space_group": "I4_1/acd", "share_of_atoms": 0.5, "formation_energy_eV_per_atom": -0.673, "structure_is_from": "the Materials Project"}], "energy_above_that_mixture_meV_per_atom": 26}, "notes_on_the_results": {"notes": ["The strongest bonds, judged by their lengths, form chains, and the shortest contact between those is I–I at 4.18 Å.", "No moments survive from a start with parallel spins.", "The band gap is indirect, from Γ to the zone-boundary point k = (0, 0, 1). The least direct gap lies at Γ. Here k is in the reciprocal axes of the conventional cell."]}, "run_times": {"relaxation_and_ground_state": ["The learned potential PET-MAD, first guess at the structure, which DFT may not use (6 atoms): 13 s on 4 vCPUs (AMD EPYC).", "Our DFT code, r²SCAN+rVV10 single point, 2 runs (6 atoms): 11 s (32 k-points) and 32 s (48 k-points, spin-polarised) on 4 vCPUs (Intel Xeon).", "Our DFT code, r²SCAN+rVV10 relaxation (6 atoms, 48 k-points, 8 steps): 32 s on 4 vCPUs (Intel Xeon).", "Our DFT code, r²SCAN+rVV10 relaxation (6 atoms, 180 k-points, 2 steps): 8 s on 16 vCPUs (Intel Xeon).", "Our DFT code, r²SCAN+rVV10 single point with band energies, 2 runs (6 atoms, 48 k-points): 21 s (bands at 37 k-points) and 27 s (bands at 76 k-points) on 4 vCPUs (Intel Xeon).", "Our DFT code, r²SCAN+rVV10+SOC single point with band energies (6 atoms, 32 k-points, bands at 10 k-points): 36 s on 4 vCPUs (Intel Xeon).", "Our DFT code, r²SCAN+rVV10+SOC single point with band energies (6 atoms, 32 k-points, with a search for the band edges over many further k-points): 14 s on 16 vCPUs (Intel Xeon).", "Together these used 17 vCPU-minutes."]}}